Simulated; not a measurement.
{"formula": "La3RhGa3", "space_group": "C2/m", "property": "electric field gradients and quadrupole couplings", "method": {"name": "r²SCAN", "program": "dft", "known_error": "In our tests on 74 crystals, 83 quadrupole couplings of various elements lay typically 10% from the measured ones, and within 25% four times in five, though small ones can be far off."}, "notes": ["The gradients are for atoms at rest. Vzz is the tensor's principal value of largest size. A coupling is the size of eQVzz/h, for the isotope's tabulated quadrupole moment Q (Stone, IAEA, INDC(NDS)-0833, 2021). A site's number counts its element's sites in the structure's order.", "At La1, La2, La3 and Rh, a coarser mesh of k-points may change the gradient by up to a quarter, or by 0.04 × 10²¹ V/m² where it is small."], "caution": "Some of these results are doubtful; see the notes after them.", "structure": {"cell": {"a": 11.204, "b": 4.459, "c": 14.719, "beta": 107.12}, "sites": [["La", "4i", 0.015, 0, 0.3859], ["La", "4i", 0.1121, 0, 0.9206], ["La", "4i", 0.2315, 0, 0.2376], ["Rh", "4i", 0.2604, 0, 0.6169], ["Ga", "4i", 0.3241, 0, 0.4639], ["Ga", "4i", 0.4024, 0, 0.9252], ["Ga", "4i", 0.4698, 0, 0.7662]], "relaxed_in": "r²SCAN", "starting_structure": "a calculated one from the Alexandria database"}, "values": {"sites": {"La1": {"Vzz_1e21_V_per_m2": 8.28, "asymmetry": 0.23, "isotope": "139La", "quadrupole_coupling_size_MHz": 41.2, "highest_NQR_line_MHz": 8.79}, "La2": {"Vzz_1e21_V_per_m2": -2.67, "asymmetry": 0.86, "isotope": "139La", "quadrupole_coupling_size_MHz": 13.3, "highest_NQR_line_MHz": 2.62}, "La3": {"Vzz_1e21_V_per_m2": -5.32, "asymmetry": 0.87, "isotope": "139La", "quadrupole_coupling_size_MHz": 26.5, "highest_NQR_line_MHz": 5.22}, "Rh": {"Vzz_1e21_V_per_m2": 9.67, "asymmetry": 0.39}, "Ga1": {"Vzz_1e21_V_per_m2": -5.27, "asymmetry": 0.67, "Vzz_axis": "along b", "isotope": "69Ga", "quadrupole_coupling_size_MHz": 21.8, "highest_NQR_line_MHz": 11.7}, "Ga2": {"Vzz_1e21_V_per_m2": 2.9, "asymmetry": 0.29, "Vzz_axis": "at 26° to its shortest bond (to Ga)", "isotope": "69Ga", "quadrupole_coupling_size_MHz": 12.0, "highest_NQR_line_MHz": 6.09}, "Ga3": {"Vzz_1e21_V_per_m2": 2.6, "asymmetry": 0.56, "Vzz_axis": "towards a neighbouring Ga", "isotope": "69Ga", "quadrupole_coupling_size_MHz": 10.8, "highest_NQR_line_MHz": 5.66}}}, "ground_state": {"method": "r²SCAN", "program": "dft", "energy_above_hull_meV_per_atom": 46, "magnetic_order": "none"}, "notes_on_the_results": {"notes": ["By Löwdin's projections, Ga1's p orbital along the axis of Vzz holds 0.76 electrons, and the two across it 0.67 each on average; Ga2's p orbital along the axis of Vzz holds 0.71 electrons, and the two across it 0.83 each on average; Ga3's p orbital along the axis of Vzz holds 0.74 electrons, and the two across it 0.82 each on average. These counts move charge from anions to cations, so they compare only between sites with like neighbours, and to about 0.03 electron. In our tests an imbalance of under 0.2 electron followed the gradient poorly.", "Where the asymmetry is near 1, Vzz's sign and axis say little."]}, "run_times": {"this_property": ["r²SCAN single point with electric field gradients, 2 runs (14 atoms): 24 s (288 k-points) and 28 s (576 k-points) on 16 vCPUs (AMD EPYC).", "r²SCAN single point (14 atoms, 288 k-points): 29 s on 16 vCPUs (AMD EPYC).", "Together these used 22 vCPU-minutes."]}}